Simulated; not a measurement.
{"formula": "Ca2AgZnF8", "space_group": "P-1", "property": "orbital make-up of the electronic states", "method": {"name": "r²SCAN, with Löwdin's projections of the states", "program": "our DFT code", "known_error": "In our tests on 61 crystals, our DFT code and VASP agreed within 0.05 eV on a centre and 1 point on a share nine times in ten, but another choice of orbitals often changes a share by 10 to 60% of itself, and typically moves a centre by 0.1 eV, or by 0.3 for an early metal's d and 0.7 for a metal's p."}, "notes": ["Our DFT code projects the states on free atoms' orbitals, made orthogonal by Löwdin's method, and our own script averages over energy, so counts and shares are approximate.", "A shell's centre is the mean energy of the middle 80% of its filled states, over all its element's atoms, and its marks are the means around their 10% and 90% points. Its count includes its share of the bonds, so a formally empty shell has one too.", "What a shell has below the lowest energy that is counted, as in the 2s bands of N, O and F, is left out, so its count can be short.", "In our tests against measurement (in arXiv:1505.05245 and arXiv:2007.11150), r²SCAN put the d states of Zn and Cd 1.6 to 3.2 eV too high.", "Energies are from the valence-band top, and states are counted down to −12 eV, or −17 for Zn 3d. A shell may have gaps between its marks, so its centre is a mean and needn't be a level. Weight in a distant band can pull a mark far out, and the centre too.", "The shares of the highest filled and the lowest empty state are means over any states that are degenerate with them. Those within 0.3 eV can differ, since a flatter band nearby can outweigh that state.", "The rest of the states lies in shells that aren't named, such as most elements' outer s, or in no orbital, as between the atoms. Most metals' empty p shells aren't projected on, so their neighbours' counts and shares take in part of that weight.", "The empty d shell of Ca is projected on for the shares, and not for the counts.", "The d shell of Ca is wide enough to take in part of the neighbours' states, so its weight in the filled states can be too high.", "The remaining notes are on the crystal's structure and ground state.", "r²SCAN can choose the wrong magnetic order, or give one to a crystal that really has none."], "caution": "The crystal's structure or ground state is in some doubt; see the notes after the results.", "structure": {"cell": {"a": 3.898, "b": 5.313, "c": 7.666, "alpha": 83.89, "beta": 89.34, "gamma": 83.41}, "sites": [["Ag", "1a", 0, 0, 0], ["Ca", "2i", 0.4995, 0.497, 0.2573], ["Zn", "1b", 0, 0, 0.5], ["F", "2i", 0.0469, 0.2468, 0.2914], ["F", "2i", 0.0508, 0.2421, 0.764], ["F", "2i", 0.4315, 0.7643, 0.4766], ["F", "2i", 0.4462, 0.7456, 0.9798]], "relaxed_in": "r²SCAN", "starting_structure": "a calculated one from the Alexandria database"}, "values": {"filled_shells": {"Ag 4d": {"electrons_per_atom": 9.3, "centre_eV": -2.24, "lower_mark_eV": -4.7, "upper_mark_eV": -0.6}, "Zn 3d": {"electrons_per_atom": 9.9, "centre_eV": -3.79, "lower_mark_eV": -4.9, "upper_mark_eV": -1.7}, "F 2p": {"electrons_per_atom": 5.8, "centre_eV": -2.87, "lower_mark_eV": -4.6, "upper_mark_eV": -1.4}}, "shares_within_0.3_eV_of_the_valence_band_top_percent": {"F 2p": 52, "Ag 4d": 45, "Ca 3d": 1, "Zn 3d": 1, "the rest": 2}, "shares_within_0.3_eV_of_the_conduction_band_bottom_percent": {"Ag 4d": 59, "F 2p": 38, "Ca 3d": 1, "the rest": 2}, "shares_of_the_highest_filled_state_percent": {"F 2p": 56, "Ag 4d": 41, "Zn 3d": 1, "the rest": 2}, "shares_of_the_lowest_empty_state_percent": {"Ag 4d": 59, "F 2p": 37, "Ca 3d": 1, "the rest": 2}, "other_spins_edge_below_the_valence_band_top_eV": 0.24, "other_spins_edge_above_the_conduction_band_bottom_eV": 3.43, "top_and_bottom_have_opposite_spins": true}, "ground_state": {"method": "r²SCAN", "program": "our DFT code", "energy_above_hull_meV_per_atom": 54, "magnetic_order": "ferromagnetic", "kind_of_order_is_decided_in_this_method": false}, "notes_on_the_results": {"notes": ["The remaining notes are on the crystal's structure and ground state.", "The magnetic order is undecided, since the lowest states are too close to rank with confidence.", "The gap depends on the order: in r²SCAN and on the same k-points, another state, with opposed spins and no net moment, has a gap that is 0.09 eV wider.", "Without a U, the gap in r²SCAN of a compound with moments on an open d shell can be several times too narrow."]}, "run_times": {"this_property": ["Our DFT code, r²SCAN single point with density of states, 2 runs (12 atoms, 140 k-points, 1,232-point k-mesh for the density of states, spin-polarised): 68 s to 1.9 min each on 16 vCPUs (AMD EPYC).", "Of these, the runs added for the analysis of the shells (methods run: r²SCAN) used 18 vCPU-minutes.", "Of these, the runs added for the analysis of the band edges (methods run: r²SCAN) used 31 vCPU-minutes.", "A calculation may also rest on runs that weren't added for it."]}}